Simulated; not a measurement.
{"formula": "Cd5TeS4", "space_group": "P3m1", "property": "spontaneous polarisation and its reversal", "method": {"name": "r²SCAN+rVV10, with a search for a non-polar structure from which the Berry phase could be followed, at 0 K", "program": "The DFT code, with our own scripts for that search", "known_error": "The error of these figures isn't known, since our tests against measurement counted no such run."}, "notes": ["The search went on to far references, which take a large shear, or a shift of over 1.2 Å for some atom or 0.56 Å as a root mean square.", "Of three far references that were found, DFT was given only the one that a learned potential, PET-OMat, chose after relaxing each itself. No value here is the potential's.", "References were sought only in the crystal's primitive cell. An antipolar order that needs a larger cell wasn't tried, and could lie far lower, even below the crystal.", "The values leave out spin–orbit coupling.", "The remaining notes are on the crystal's structure and ground state.", "With spin–orbit coupling a gap in r²SCAN+rVV10 is usually too narrow, so it needn't be nearer the real one than the gap without."], "caution": "The crystal's structure or ground state is in some doubt; see the notes after the results.", "values": {"spontaneous_polarisation_μC_per_cm2": null, "switching_barrier_upper_bound_meV_per_atom": null, "polar_well_depth_upper_bound_meV_per_atom": null, "ideal_switching_field_upper_bound_MV_per_cm": null}, "structure": {"cell": {"a": 4.233, "c": 34.508}, "sites": [["Cd", "1a", 0, 0, 0], ["Cd", "1a", 0, 0, 0.1915], ["Cd", "1a", 0, 0, 0.3827], ["Cd", "1a", 0, 0, 0.5739], ["Cd", "1a", 0, 0, 0.7868], ["Cd", "1b", "1/3", "2/3", 0.0959], ["Cd", "1b", "1/3", "2/3", 0.2871], ["Cd", "1b", "1/3", "2/3", 0.4783], ["Cd", "1b", "1/3", "2/3", 0.6689], ["Cd", "1b", "1/3", "2/3", 0.8821], ["Te", "1a", 0, 0, 0.7051], ["Te", "1a", 0, 0, 0.9183], ["S", "1a", 0, 0, 0.1178], ["S", "1a", 0, 0, 0.309], ["S", "1a", 0, 0, 0.5002], ["S", "1b", "1/3", "2/3", 0.0222], ["S", "1b", "1/3", "2/3", 0.2134], ["S", "1b", "1/3", "2/3", 0.4046], ["S", "1b", "1/3", "2/3", 0.5959], ["S", "1b", "1/3", "2/3", 0.809]], "relaxed_in": "r²SCAN+rVV10", "starting_structure": "a calculated one from the Materials Project"}, "ground_state": {"method": "r²SCAN+rVV10", "program": "dft", "energy_above_hull_meV_per_atom": 31, "magnetic_order": "none"}, "notes_on_the_results": {"notes": ["This run failed a check, so its figures are only in these notes, as calculated, and aren't given as values. In r²SCAN+rVV10 the crystal's own gap is only 0.12 eV, under our limit of 0.15 eV, below which a Berry phase may not be converged.", "No polarisation or barrier is given. The reference is a non-polar structure halfway to the reversed crystal, but it has no gap, or nearly none, in r²SCAN+rVV10 (whose gaps are usually too narrow). Each atom is taken straight to a nearby place of its kind in the reversed copy, so routes on which a group turns far, and most on which layers slide, aren't tried.", "Relaxed with its symmetry held, the reference has space group P-6m2, and came out 86.2 meV per atom above the crystal.", "With its own axes and origin, it has a = 4.449 Å and c = 30.384 Å, with Cd at 1a (0, 0, 0), Cd at 1d (1/3, 2/3, 0.5), Cd at 2g (0, 0, 0.2255), Cd at 2g (0, 0, 0.4079), Cd at 2h (1/3, 2/3, 0.0893), Cd at 2h (1/3, 2/3, 0.3128), Te at 2g (0, 0, 0.1162), S at 1b (0, 0, 0.5), S at 1c (1/3, 2/3, 0), S at 2g (0, 0, 0.3154), S at 2h (1/3, 2/3, 0.2212) and S at 2h (1/3, 2/3, 0.4072).", "A far one, in space group P4/mmm, lies 80.4 meV per atom above the crystal. It gives no polarisation, since it has no gap, or nearly none, in r²SCAN+rVV10 (whose gaps are usually too narrow).", "The remaining notes are on the crystal's structure and ground state.", "Another structure of this formula, one from the Materials Project in space group I-4m2, lies 8 meV per atom below the crystal.", "In r²SCAN+rVV10, a gap as narrow as this crystal's is often half the real one, or less."]}, "run_times": {"this_property": ["r²SCAN+rVV10 relaxation, 5 runs (20 atoms): from 18 s (49 k-points, 8 steps) to 50 s (100 k-points, 5 steps) on 16 vCPUs, summing to 3.0 min.", "The learned potential PET-OMat, screening of polarisation-switching paths (20 atoms, 3 paths): 35 s on 4 vCPUs (AMD EPYC).", "r²SCAN+rVV10 single point (20 atoms, 200 k-points): 14 s on 16 vCPUs (Intel Xeon).", "Together these used 54 vCPU-minutes."]}}